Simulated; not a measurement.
{"formula": "KMgH9C2O10", "space_group": "P-1", "property": "Bader charges", "method": {"name": "r²SCAN, with Bader's analysis of the density", "program": "our DFT code", "known_error": "In our tests on over 100 crystals, our DFT code's and VASP's mean charges of an element differed by 0.01 e in the median, and by about 0.3 e at most, in perchlorates, where our DFT code's match a calculation with all the electrons."}, "notes": ["Sites are numbered by element in the order of the structure's list, and are given only where an element's atoms differ by 0.05 e or more.", "A Bader charge is not an oxidation state: in a salt it's usually smaller, and in an alloy it also counts how the atoms share the space.", "Our own script averages the atoms' charges, and gives any maximum of the density on a bond between two like atoms of a non-metal or metalloid to those atoms.", "The remaining notes are on the crystal's structure and ground state.", "The gap in r²SCAN is typically 20 to 30% too narrow, by our tests."], "structure": {"cell": {"a": 5.305, "b": 6.669, "c": 6.985, "alpha": 116.32, "beta": 90.55, "gamma": 107.5}, "sites": [["K", "1a", 0, 0, 0], ["Mg", "1h", 0.5, 0.5, 0.5], ["H", "1c", 0, 0.5, 0], ["H", "2i", 0.0034, 0.668, 0.4256], ["H", "2i", 0.195, 0.2061, 0.5991], ["H", "2i", 0.3639, 0.7472, 0.8734], ["H", "2i", 0.4245, 0.9176, 0.7609], ["C", "2i", 0.3722, 0.6938, 0.2024], ["O", "2i", 0.1374, 0.2714, 0.51], ["O", "2i", 0.1983, 0.6721, 0.0524], ["O", "2i", 0.2927, 0.5681, 0.2986], ["O", "2i", 0.3919, 0.1597, 0.7564], ["O", "2i", 0.4629, 0.7847, 0.7682]], "relaxed_in": "r²SCAN", "starting_structure": "a calculated one from the Materials Project"}, "values": {"mean_charges_e": {"K": 0.9, "Mg": 1.78, "H": 0.64, "C": 2.36, "O": -1.31}, "charges_of_unlike_sites_e": {"O1": -1.31, "O2": -1.28, "O3": -1.36, "O4": -1.3, "O5": -1.33}, "mean_basin_volumes_Å3": {"K": 19.6, "Mg": 4.6, "H": 1.6, "C": 3.4, "O": 16.3}}, "ground_state": {"method": "r²SCAN", "program": "our DFT code", "energy_above_hull_meV_per_atom": 1, "magnetic_order": "none"}, "run_times": {"this_property": ["Our DFT code, r²SCAN single point with Bader charges (23 atoms, 210 k-points): 11 s on 16 vCPUs (AMD EPYC)."]}}